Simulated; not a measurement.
{"formula": "Cs3NaCr2Cl9", "space_group": "P-3m1", "property": "magnetic ground state among collinear orders", "method": {"name": "r²SCAN+U+rVV10 (U = 1 eV on Cr)", "program": "dft", "known_error": "On oxides and halides with a U in our tests, it told rightly whether a magnet has a net moment or is an antiferromagnet in 158 of 184, missed measured ordered moments by 0.3 μB on average, and gave an order to 10 of 11 that really have none. Its competing phases and elements may have used any of our builds. Put on one zero, their energies agreed within 0.13 meV per atom in nine of ten, but about one magnetic run in fifty ended in another state."}, "notes": ["The moments are spins alone, and a site's is that within a sphere whose radius is about 0.4 of its atom's shortest bond.", "A label such as Cl1 counts that element's sites, in the structure's order.", "In our tests on five chlorides and bromides, the gap in r²SCAN with a U was up to 1.5 eV too narrow."], "caution": "Some of these results are doubtful; see the notes after them.", "values": {"magnetic_order": "ferromagnetic", "kind_of_order_is_decided_in_this_method": true, "net_moment_μB_per_formula_unit": 7.0, "magnetisation_T": 0.21, "site_moments_μB": {"Cr": 3.12, "Cl1": -0.02}, "list_of_orders": [{"order": "parallel spins", "energy_meV_per_magnetic_atom": 0}, {"order": "spins opposed in none of the Cr–Cr pairs at 5.01 Å, none at 5.08 Å, none at 7.12 Å and all at 7.22 Å", "energy_meV_per_magnetic_atom": 0.9}, {"order": "spins opposed in half of the Cr–Cr pairs at 5.01 Å, none at 5.08 Å, all at 7.12 Å and all at 7.22 Å", "energy_meV_per_magnetic_atom": 1.9}, {"order": "spins opposed in half of the Cr–Cr pairs at 5.01 Å, none at 5.08 Å, all at 7.12 Å and none at 7.22 Å", "energy_meV_per_magnetic_atom": 2.2}, {"order": "spins opposed in all of the Cr–Cr pairs at 5.01 Å, all at 5.08 Å, none at 7.12 Å and none at 7.22 Å", "energy_meV_per_magnetic_atom": 162}]}, "structure": {"cell": {"a": 7.159, "c": 8.832}, "sites": [["Cs", "1a", 0, 0, 0], ["Cs", "2d", "1/3", "2/3", 0.3403], ["Na", "1b", 0, 0, 0.5], ["Cr", "2d", "1/3", "2/3", 0.8375], ["Cl", "3e", 0.5, 0, 0], ["Cl", "6i", 0.1754, 0.8246, 0.6845]], "relaxed_in": "r²SCAN+U+rVV10 (U = 1 eV on Cr)", "starting_structure": "a calculated one from the Alexandria database"}, "ground_state": {"method": "r²SCAN+U+rVV10", "program": "dft", "energy_above_hull_meV_per_atom": 23}, "notes_on_the_results": {"notes": ["By their coarse meshes of k-points, the list's energies can be several meV off.", "The pairs that Cl bridges at over 140° are Cr–Cl–Cr at 5.03 Å (180°).", "This is the lowest state found from 13 collinear starts. The list's distances and energies, per Cr, are from rougher runs with fewer k-points, on the structure relaxed from parallel spins. With the full k-points, and relaxed only where that promised a gain, the best other state lies 1.0 meV per Cr higher. The list leaves out further states, from +4.1 up. In the list, the state at +162 is a metal.", "In its magnetic order, a distortion strains the crystal by up to 0.9% and shifts atoms by up to 0.05 Å, which is averaged out in the structure that is given. Before that averaging, Cr has 6 Cl at 2.34 to 2.54 Å.", "The electrons with a U may settle in several states, and this is the lowest that a search found in this cell. A run that starts from free atoms' orbitals, with high parallel spins, ends instead in a metal. That lies 4 meV per atom above the lowest state that a search of the orbitals finds, with both on a starting guess that a learned potential had relaxed and DFT hadn't."]}}